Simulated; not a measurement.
{"formula": "CrAsTe4", "space_group": "P2/m", "property": "one free layer's structure and bands, and the energy to peel it off the crystal", "method": {"name": "r²SCAN+rVV10", "program": "dft", "known_error": "Layers with moments or a Hubbard U are all but untested against measurement, and in our tests of r²SCAN+rVV10 on others its exfoliation energies lay within the wide scatter of measurements for three crystals and 35% under the one measurement for a fourth, and of gapless layers only graphene has been compared, whose work function it put 0.3 eV too low."}, "notes": ["Energies are for each Å² that the layer has in the crystal.", "The layer's values leave out spin–orbit coupling.", "The free layer keeps the order of spins that it has within the crystal, though the crystal as a whole is antiferromagnetic, and no other was tried.", "r²SCAN can give a metal moments that the real one lacks, so the layer's may be false, and so may the bands that it has with them.", "The shortest contact between the crystal's layers is Te–Te.", "The layer was relaxed with about 14 Å of vacuum between its images, keeping its symmetry, and wasn't tested for distortions or unstable vibrations. Its cell is converged to about 0.3% by its stress, with any steps made between relaxations in fixed cells.", "The space group and the ground state are the bulk crystal's, as are the sizes of the errors in the later notes, though their warnings about the method hold for the layer too.", "The remaining notes are on the crystal's structure and ground state.", "r²SCAN+rVV10 can give a metal moments that are too large, or that the real one lacks, and can choose the wrong order."], "caution": "Some of these results are doubtful; see the notes after them.", "values": {"exfoliation_energy_meV_per_Å2": 23.8, "exfoliation_energy_meV_per_atom": 111, "exfoliation_energy_without_relaxing_the_layer_meV_per_Å2": 32.3, "layer_band_gap_eV": 0.0, "layer_states_at_fermi_level_per_eV_per_atom": 0.33, "layer_work_function_eV": 5.25, "layer_magnetic_order": "ferromagnetic", "layer_net_moment_μB_per_formula_unit": 2.13, "layer_thickness_between_outermost_nuclei_Å": 3.31, "layer_strain_when_freed_percent": {"least": -6.4, "greatest": -2.7}, "layer_spacing_in_the_crystal_Å": 5.79, "shortest_contact_between_layers_Å": 3.26}, "structure": {"free_layer": {"layer_group_in_its_standard_setting": "p2/m11", "cell": {"a": 3.665, "b": 6.941, "gamma": 90.0}, "columns": ["element", "x", "y", "height_Å", "moment_within_its_sphere_μB"], "atoms": [["Cr", 0.0, 0.0, 0.0, 2.85], ["As", 0.5, 0.5, 0.0, 0.03], ["Te", 0.0, 0.3061, -1.653, -0.08], ["Te", 0.5, 0.8317, -1.601, -0.2], ["Te", 0.5, 0.1683, 1.601, -0.2], ["Te", 0.0, 0.6939, 1.653, -0.08]], "relaxed_in": "r²SCAN+rVV10"}, "bulk_crystal": {"cell": {"a": 5.806, "b": 3.914, "c": 7.13, "beta": 94.77}, "sites": [["Cr", "1a", 0, 0, 0], ["As", "1f", 0, 0.5, 0.5], ["Te", "2m", 0.2663, 0, 0.3247], ["Te", "2n", 0.2638, 0.5, 0.8593]], "relaxed_in": "r²SCAN+rVV10", "starting_structure": "a calculated one from the Alexandria database"}}, "ground_state": {"method": "r²SCAN+rVV10", "program": "dft", "energy_above_hull_meV_per_atom": 53, "magnetic_order": "antiferromagnetic"}, "notes_on_the_results": {"notes": ["The layer's energy falls unusually far as it relaxes. That may mean that its electrons have settled in another state than the crystal's, and then its values are false."]}, "run_times": {"this_property": ["r²SCAN+rVV10 single point, 12 runs (spin-polarised): from 15 s (6 atoms, 112 k-points, cell with vacuum) to 2.5 min (12 atoms, 672 k-points) on 16 vCPUs (AMD EPYC), summing to 18 min.", "r²SCAN+rVV10 relaxation in a fixed cell, 7 runs (6 atoms, 112 k-points, spin-polarised, cell with vacuum): from 14 s (5 steps) to 26 s (4 steps) on 16 vCPUs (AMD EPYC), summing to 2.4 min.", "r²SCAN+rVV10 single point with band energies (6 atoms, 120 k-points, bands at 161 k-points, spin-polarised, cell with vacuum): 22 s on 16 vCPUs (AMD EPYC).", "Together these used 5.4 vCPU-hours."]}}